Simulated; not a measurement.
{"material": "amorphous SiO₂/largely crystalline HfO₂ with an oxide layer of 75% Sc and 25% Al", "family": "dipole layers between amorphous silica and largely crystalline hafnia", "design": {"dopant": "Sc", "codopant": "Al", "share": 25}, "added_cations_1e14_per_cm2": {"Al": 1.81, "Sc": 5.44}, "method": "Learned potentials made this structure. NEP89 quenched the two films, and PET-MAD relaxed them, and then, with every mass set to 25 u, melted the middle of the stack at 5000 K, held it at 3200 K for 4.5 ps, cooled it to 1400 K in 9 ps and then to 100 K, and relaxed it. r²SCAN at 500 eV (PAW, Γ point, dipole correction) then relaxed it for up to 12 steps, towards 0.12 eV/Å. Atoms tagged 0 stayed where the potentials put them, and those tagged 2 moved as one body. The undoped stacks' and crystalline oxides' values were calculated beforehand in the DFT code, with the same PAW files. A threshold shift is the vacuum step of a blank, which is the same stack with a layer of HfO₂, less this stack's.", "check_against_measurements": "This method missed its check: for six elements, differences between mean shifts were 0.32 V off, where 0.25 was allowed and predicting no change gives 0.44. That supports a large change's direction, and not its size. The other quantities are unchecked. Measured with Al alone, in other stacks: +40 mV for each 10¹⁴/cm² (Suarez-Segovia et al., IEEE Electron Device Letters), and +0.12 V for 0.56 nm of its oxide (Zheng et al., IEEE Transactions on Electron Devices, 2022). Measured with Sc alone, in other stacks: −0.05 V for a whole film of its oxide, with fixed charge taken out (Adachi et al., ECS Transactions 11(4), 157, 2007).", "limits": "There is no silicon channel, gate metal or fixed charge, and the layer was put at the interface by hand. The potentials have no explicit long-range electrostatics. PET-MAD's energies favour large dipoles more than r²SCAN's do, so it probably exaggerates differences between layers. The slab's free faces can set its gap. The melt's height is fixed by an assumed volume for each oxide, which the added thickness mostly repeats.", "note": "This is one small glass. Its step scatters from glass to glass by 0.6 to 1.2 V, depending on the layer, so only the mean of many is a prediction. A state's shares are as the DFT code divides it among the atoms, and another division would give other shares.", "zero_of_the_shifts": "The blank only adds HfO₂ to HfO₂, which should shift nothing, yet its vacuum step lies 0.26 ± 0.05 V from that of the stack with no layer, for an unknown cause. So the zero of these shifts is unsure by about that much, and those from the blank were mostly more negative than the measured ones. This layer's mean shift is negative from the blank and positive from the stack with no layer, so the calculation doesn't show which way it moves a threshold.", "threshold_shift_of_all_cells_V": {"mean": -0.063, "standard_error": 0.067, "cells": 127, "mean_from_the_stack_with_no_layer": 0.198}, "r2SCAN": {"vacuum_step_hafnia_less_silica_eV": -2.233, "slab_gap_eV": 4.066, "highest_filled_state_shares": {"Si": 0.0, "O": 0.94, "Hf": 0.04, "Sc": 0.01, "Al": 0.0}, "lowest_empty_state_shares": {"Si": 0.0, "O": 0.39, "Hf": 0.6, "Sc": 0.01, "Al": 0.0}, "threshold_shift_V": 0.617, "largest_force_left_eV_per_angstrom": 0.077, "dopants": {"Al": {"effective_coordination_number": 4.39, "oxygen_bond_angstrom": 1.795, "share_of_its_oxygens_on_Si": 0.56, "share_of_its_oxygens_on_Hf": 0.56}, "Sc": {"effective_coordination_number": 4.8, "oxygen_bond_angstrom": 2.091, "share_of_its_oxygens_on_Si": 0.42, "share_of_its_oxygens_on_Hf": 0.69}}, "Si_O_Si_bridges": 42, "oxygens_on_one_Si": 13, "O_O_bonds": 0}, "structure_from_the_learned_potentials": {"cell_angstrom": [10.5, 10.5, 28.0], "elements": "Si O Si O O O O O O Si O O O O Si Si O Si O Si O O O O Si O Si Si O O Si O O Si Si Si O O O Si O Si O O O Si Si Si Si O O O O O O O O O O O Si Si O O Si O O Si O O O O Hf O O O O O O O O O O O Hf Hf Hf O Hf O O O O O Hf Hf O O Hf O Hf O O O Hf O O O O Hf Hf O O Hf O O O O Hf Hf O O Hf Hf O O Hf O O Hf O O O Hf Hf O O O Hf O Hf O Hf O O O O Sc Al Sc Sc O O O O O O Sc O Al Sc O Sc O", "tags": "11101010110010101110000110000110000010011010110111100110111000100001110011112122211211121222111221212222121122212221211121121112211112211221222211111111111111111111", "positions_angstrom": [[4.911, 9.582, 10.861], [0.118, 0.969, 10.276], [6.402, 5.877, 13.6], [9.895, 1.526, 5.954], [6.948, 1.884, 11.596], [2.95, 8.216, 5.231], [5.191, 6.758, 14.37], [3.954, 6.67, 8.656], [8.455, 4.218, 12.079], [10.319, 0.787, 11.896], [7.539, 0.433, 5.185], [5.524, 9.154, 5.156], [1.223, 6.777, 11.735], [8.316, 4.594, 7.597], [7.426, 0.38, 11.308], [4.426, 3.384, 8.479], [3.54, 1.682, 12.248], [6.968, 5.273, 8.353], [2.246, 2.318, 10.084], [0.412, 2.685, 6.496], [1.203, 8.597, 7.143], [1.874, 0.763, 8.121], [1.94, 2.366, 6.08], [6.39, 6.784, 7.915], [0.854, 6.603, 13.308], [10.326, 4.081, 5.931], [7.068, 9.426, 5.626], [8.041, 10.284, 8.226], [0.317, 2.795, 8.125], [5.412, 8.507, 9.757], [0.867, 9.523, 14.318], [9.375, 7.399, 7.177], [2.1, 6.208, 6.726], [9.219, 7.242, 5.559], [4.06, 9.236, 5.886], [2.875, 1.327, 6.931], [0.832, 10.162, 12.631], [3.12, 4.274, 8.151], [8.546, 5.795, 5.234], [8.128, 5.581, 11.259], [8.851, 0.104, 12.034], [1.636, 7.568, 5.953], [6.217, 9.921, 11.795], [5.764, 4.244, 8.126], [7.243, 5.313, 9.941], [3.707, 1.842, 10.664], [8.265, 1.59, 6.062], [5.1, 7.756, 8.37], [0.468, 6.736, 10.293], [4.639, 3.02, 10.046], [7.648, 10.383, 9.759], [0.289, 7.352, 5.026], [3.415, 0.221, 5.887], [9.514, 6.162, 10.698], [3.777, 9.122, 11.896], [9.588, 9.929, 7.89], [10.164, 5.602, 13.82], [4.328, 0.425, 10.101], [7.744, 8.364, 15.953], [7.849, 1.303, 7.641], [10.303, 8.498, 7.94], [2.657, 5.803, 8.2], [1.431, 5.914, 9.28], [7.112, 9.356, 7.258], [8.732, 4.411, 6.053], [4.313, 8.902, 7.437], [8.168, 8.371, 5.025], [1.06, 1.725, 9.167], [2.436, 8.922, 14.347], [0.107, 8.114, 9.493], [4.19, 2.051, 7.577], [7.878, 3.098, 5.56], [4.345, 9.822, 17.672], [0.8, 3.146, 18.814], [7.841, 6.211, 19.184], [6.377, 9.044, 18.214], [0.809, 4.218, 22.974], [4.349, 3.204, 19.068], [4.311, 4.218, 22.974], [0.81, 9.467, 22.975], [9.562, 1.809, 20.965], [4.268, 0.641, 19.323], [0.105, 8.024, 13.778], [7.811, 9.466, 22.974], [7.834, 10.116, 17.189], [6.268, 2.05, 15.474], [5.936, 7.276, 18.934], [4.312, 9.467, 22.974], [2.554, 7.206, 18.746], [6.061, 9.784, 21.155], [6.059, 1.811, 20.965], [9.562, 9.784, 21.154], [4.172, 8.401, 19.098], [7.759, 0.754, 19.189], [2.426, 2.1, 15.574], [2.56, 8.316, 22.545], [4.307, 7.026, 22.912], [7.467, 6.087, 14.88], [9.562, 3.067, 22.547], [2.963, 6.141, 16.978], [4.311, 5.652, 21.444], [7.813, 4.217, 22.975], [7.813, 7.025, 22.915], [4.312, 1.777, 22.921], [9.761, 7.134, 18.836], [2.56, 4.536, 21.156], [4.313, 5.892, 19.281], [7.458, 0.532, 15.483], [9.562, 4.531, 21.152], [6.061, 3.066, 22.548], [9.562, 8.316, 22.546], [7.683, 3.34, 19.093], [0.811, 7.025, 22.919], [4.312, 0.405, 21.449], [2.555, 7.062, 20.961], [9.285, 8.892, 18.064], [0.812, 1.776, 22.92], [0.93, 8.381, 19.054], [3.304, 7.438, 15.369], [0.658, 9.878, 17.675], [2.563, 1.814, 20.966], [0.889, 0.647, 19.316], [9.465, 2.176, 18.796], [2.561, 3.068, 22.549], [0.892, 5.854, 19.156], [0.06, 9.291, 15.742], [2.559, 2.105, 18.878], [6.062, 4.534, 21.156], [6.062, 7.06, 20.963], [6.05, 2.089, 18.889], [9.752, 6.225, 16.975], [0.849, 3.399, 15.333], [9.344, 3.611, 17.239], [7.812, 0.402, 21.447], [0.81, 5.654, 21.445], [4.322, 1.885, 14.964], [2.164, 6.288, 14.192], [7.811, 1.775, 22.917], [0.812, 0.404, 21.448], [4.927, 8.542, 16.107], [7.813, 5.651, 21.445], [9.564, 7.059, 20.963], [6.061, 8.317, 22.544], [2.562, 9.788, 21.157], [2.73, 3.446, 17.157], [5.777, 0.88, 17.252], [1.533, 0.603, 14.686], [7.754, 4.71, 17.592], [7.11, 3.236, 12.643], [4.36, 4.644, 17.632], [2.974, 10.484, 12.988], [7.757, 2.89, 14.284], [2.548, 0.811, 17.243], [10.415, 2.179, 12.69], [2.534, 8.696, 17.134], [6.127, 3.473, 16.995], [5.897, 4.402, 13.215], [9.775, 3.539, 13.908], [6.012, 6.197, 17.194], [6.299, 7.357, 15.77], [0.695, 4.415, 17.175], [7.209, 6.497, 12.295], [9.26, 7.254, 15.251], [9.634, 0.812, 17.348]]}, "structure_after_r2SCAN": {"cell_angstrom": [10.5, 10.5, 28.0], "elements": "Si O Si O O O O O O Si O O O O Si Si O Si O Si O O O O Si O Si Si O O Si O O Si Si Si O O O Si O Si O O O Si Si Si Si O O O O O O O O O O O Si Si O O Si O O Si O O O O Hf O O O O O O O O O O O Hf Hf Hf O Hf O O O O O Hf Hf O O Hf O Hf O O O Hf O O O O Hf Hf O O Hf O O O O Hf Hf O O Hf Hf O O Hf O O Hf O O O Hf Hf O O O Hf O Hf O Hf O O O O Sc Al Sc Sc O O O O O O Sc O Al Sc O Sc O", "tags": "11101010110010101110000110000110000010011010110111100110111000100001110011112122211211121222111221212222121122212221211121121112211112211221222211111111111111111111", "positions_angstrom": [[4.941, 9.553, 10.803], [0.088, 0.927, 10.21], [6.485, 5.804, 13.479], [9.895, 1.526, 5.954], [6.985, 1.826, 11.544], [2.95, 8.216, 5.231], [5.282, 6.698, 14.219], [3.954, 6.67, 8.656], [8.529, 4.191, 11.944], [10.327, 0.72, 11.82], [7.539, 0.433, 5.185], [5.524, 9.154, 5.156], [1.33, 6.737, 11.628], [8.316, 4.594, 7.597], [7.447, 0.313, 11.294], [4.426, 3.384, 8.479], [3.511, 1.687, 12.233], [6.963, 5.278, 8.312], [2.225, 2.299, 10.088], [0.412, 2.685, 6.496], [1.203, 8.597, 7.143], [1.874, 0.763, 8.121], [1.94, 2.366, 6.08], [6.379, 6.774, 7.846], [0.958, 6.541, 13.182], [10.326, 4.081, 5.931], [7.068, 9.426, 5.626], [8.041, 10.284, 8.226], [0.317, 2.795, 8.125], [5.471, 8.5, 9.705], [0.93, 9.467, 14.165], [9.375, 7.399, 7.177], [2.1, 6.208, 6.726], [9.219, 7.242, 5.559], [4.06, 9.236, 5.886], [2.875, 1.327, 6.931], [0.873, 10.107, 12.516], [3.12, 4.274, 8.151], [8.546, 5.795, 5.234], [8.183, 5.573, 11.17], [8.869, 0.027, 12.023], [1.636, 7.568, 5.953], [6.216, 9.883, 11.788], [5.764, 4.244, 8.126], [7.249, 5.347, 9.892], [3.692, 1.839, 10.648], [8.265, 1.59, 6.062], [5.105, 7.741, 8.334], [0.5, 6.745, 10.234], [4.626, 3.018, 10.048], [7.652, 10.327, 9.755], [0.289, 7.352, 5.026], [3.415, 0.221, 5.887], [9.556, 6.183, 10.646], [3.803, 9.032, 11.8], [9.588, 9.929, 7.89], [10.257, 5.555, 13.688], [4.338, 0.421, 10.105], [7.863, 8.296, 15.766], [7.849, 1.303, 7.641], [10.303, 8.498, 7.94], [2.657, 5.803, 8.2], [1.4, 5.887, 9.218], [7.112, 9.356, 7.258], [8.732, 4.411, 6.053], [4.313, 8.902, 7.437], [8.168, 8.371, 5.025], [1.049, 1.718, 9.148], [2.498, 8.859, 14.198], [0.141, 8.144, 9.491], [4.19, 2.051, 7.577], [7.878, 3.098, 5.56], [4.493, 9.787, 17.452], [0.959, 3.098, 18.565], [7.994, 6.162, 18.944], [6.527, 9.002, 17.998], [0.975, 4.181, 22.738], [4.511, 3.168, 18.852], [4.477, 4.182, 22.738], [0.976, 9.431, 22.738], [9.728, 1.772, 20.729], [4.435, 0.604, 19.097], [0.201, 7.959, 13.624], [7.977, 9.43, 22.738], [7.997, 10.055, 16.961], [6.39, 1.948, 15.268], [6.086, 7.238, 18.709], [4.478, 9.43, 22.738], [2.705, 7.162, 18.533], [6.227, 9.747, 20.918], [6.225, 1.774, 20.729], [9.728, 9.747, 20.918], [4.324, 8.357, 18.864], [7.918, 0.72, 18.963], [2.569, 2.045, 15.347], [2.726, 8.28, 22.309], [4.473, 6.99, 22.676], [7.555, 5.992, 14.756], [9.728, 3.03, 22.311], [3.099, 6.083, 16.783], [4.477, 5.615, 21.208], [7.979, 4.181, 22.739], [7.979, 6.988, 22.679], [4.478, 1.74, 22.685], [9.912, 7.084, 18.605], [2.726, 4.499, 20.92], [4.468, 5.849, 19.064], [7.61, 0.453, 15.246], [9.728, 4.494, 20.916], [6.227, 3.03, 22.312], [9.728, 8.279, 22.31], [7.839, 3.31, 18.854], [0.977, 6.988, 22.682], [4.478, 0.368, 21.213], [2.721, 7.026, 20.725], [9.43, 8.853, 17.887], [0.978, 1.74, 22.684], [1.078, 8.33, 18.842], [3.418, 7.401, 15.193], [0.808, 9.828, 17.475], [2.729, 1.778, 20.73], [1.057, 0.606, 19.09], [9.618, 2.147, 18.556], [2.727, 3.032, 22.313], [1.051, 5.806, 18.94], [0.116, 9.232, 15.578], [2.725, 2.064, 18.643], [6.228, 4.498, 20.92], [6.228, 7.023, 20.726], [6.215, 2.052, 18.66], [9.918, 6.177, 16.756], [1.001, 3.359, 15.135], [9.496, 3.576, 16.992], [7.978, 0.365, 21.211], [0.976, 5.617, 21.209], [4.458, 1.716, 14.767], [2.261, 6.227, 14.07], [7.977, 1.738, 22.68], [0.978, 0.367, 21.212], [5.058, 8.526, 15.889], [7.979, 5.614, 21.209], [9.73, 7.023, 20.727], [6.227, 8.28, 22.308], [2.728, 9.751, 20.921], [2.899, 3.391, 16.922], [5.949, 0.826, 17.041], [1.616, 0.537, 14.56], [7.896, 4.664, 17.332], [7.207, 3.205, 12.518], [4.514, 4.594, 17.407], [3.045, 10.421, 12.875], [7.868, 2.873, 14.155], [2.712, 0.762, 17.028], [10.449, 2.11, 12.605], [2.665, 8.647, 16.924], [6.262, 3.417, 16.772], [5.973, 4.34, 13.083], [9.87, 3.493, 13.804], [6.122, 6.158, 16.986], [6.408, 7.323, 15.584], [0.865, 4.384, 16.948], [7.292, 6.485, 12.223], [9.36, 7.179, 15.052], [9.79, 0.778, 17.129]]}, "run_times": ["melt and quench of 2 cells with the learned potential PET-MAD, 64 runs (164 atoms): 2,057 to 5,938 s each on 4 vCPUs (AMD EPYC, Intel Xeon).", "r²SCAN relaxation, 128 runs (164 atoms): 103 to 852 s each on 16 vCPUs (AMD EPYC, Intel Xeon).", "HSE06 single point, 4 runs (164 atoms): 403 to 654 s each on 16 vCPUs (AMD EPYC)."]}